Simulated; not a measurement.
{"film": "amorphous Ga–Zn oxide (Ga:Zn = 1:2)", "defect": "an oxygen vacancy", "method": "Plane-wave PAW DFT in VASP 6.6.1, with the potentials In_d, Ga_d_GW, Zn, O and H, at 450 eV, in a periodic amorphous cell of about 72 metal atoms, made self-consistent at the one k-point (¼, ¼, ¼). Each run begins with a rough one in PBEsol, which in a charged cell gives a BRMIX warning, as it starts from neutral atoms. Every run is a single point at a structure that r²SCAN relaxed in our DFT code, in a cell that a learned potential had quenched. A defect's structure is a minimum from a search about one site. It needn't be the lowest there, nor its charge the stable one. The cell has one defect for about 100 O, and a uniform background cancels any charge. Its O are matched to the perfect film's by the least movement, which also names any vacant site, and a distance from the defect is from the nearest of that site and its H. r²SCAN and LAK are meta-GGAs, and HSE06 is a screened hybrid. A hyperfine coupling, as ESR or ENDOR sees it, is between the cell's one unpaired electron and a nucleus, with the atoms at rest, scalar relativity and no spin–orbit coupling. It has an isotropic (Fermi contact) part and a dipolar one, and its principal values include both. The core's polarisation is included for O, and left out for the metals. The nuclear g-factors are 5.586 for ¹H, −0.758 for ¹⁷O, 1.231 for ¹¹⁵In, 1.344 for ⁶⁹Ga and 0.350 for ⁶⁷Zn, from PySCF's table. An atom's spin is that within its own sphere, so the atoms' spins add up to less than one, and H's small sphere holds only about 37% of a neutral H atom's. The spread is the share of the atoms over which the spin lies, by the participation ratio of their spins' sizes. The pattern's standard deviation is that in field of all the ESR lines together, resolved splittings included, from the couplings of all the cell's In, Ga and H, taken as those isotopes, over all directions, at a g of 2 and in a much greater field. It isn't one line's width, and where one nucleus gives most of it, ESR may see separate lines. In, Ga and Zn count as bonded to O within 2.65, 2.35 and 2.5 Å, and to H within 2.45, 2.2 and 2.25, and H to O within 1.3.", "film's_making": "The film is modelled by 7 cubic, periodic and stoichiometric cells of 156 atoms, with no surface and no hydrogen of their own. A learned potential cooled each from a melt, at 30 K/ps from 1,900 to 700 K, at no pressure. Most compositions were cooled more slowly, but those like this one then tend to crystallise. 1 more of this film's cells was dropped for beginning to crystallise. r²SCAN relaxed the cells to zero pressure, though a cube keeps a shear stress of about 1 GPa, and aged them: it put a vacancy (neutral, and +2) or a proton at each O, or a hydride beside each metal atom, relaxed, undid that and relaxed again, and kept any form that was over 0.04 eV lower with no O–O or metal–metal bond. A wider search can still find lower ones. A sputtered or ALD film isn't made so, and its structure may differ.", "known_errors": "Such a form is almost never the stable one, and many sites have none. Of about 2,100, 99% lay over the mean of the two neighbouring charges in HSE06, and a neutral H atom by 1.7 to 3.2 eV. In eight small radicals in r²SCAN, each element's largest principal values were on average within 3% of those of PySCF with all electrons. In another, whose spin lies in a p orbital of O, r²SCAN's isotropic part there was 50% too large, and HSE06's 4%. At a Zn with spin in its d shell, the core's term that is left out can exceed the isotropic coupling. In six defects' cells in r²SCAN, four k-points moved the largest isotropic coupling by at most 3%, though in three the gap closed, so a larger cell, which wasn't tried, might not hold the electron so. LAK's and HSE06's values are at r²SCAN's structure, and would differ at their own. No second code has repeated a film.", "lab_check": "Against the largest principal values at ten nuclei, of interstitial Zn in ZnSe, H in CaF₂, muonium in MgO and the radicals ZnH, GaO and InO, HSE06's median miss was 5%, with eight within 30%, which passes our bars of 15% and three quarters. r²SCAN's was 5%, and LAK's 6%. But the only Ga and In among them, in GaO and InO, were 46 and 68% too small in HSE06, 30 and 44% in r²SCAN, and 10 and 12% in LAK. We found no measured coupling of a vacancy, or in a film.", "series": "Hyperfine couplings: oxygen vacancies in amorphous Ga–Zn oxide (Ga:Zn = 1:2)", "cell": {"name": "cell 2, site 131, from a later search", "atoms_with_no_defect": "Ga24 Zn48 O84", "side_Å": 12.45, "film's_density_g/cm³": 5.14}, "charge": "+1", "metals_about_the_vacant_site_in_the_perfect_film": "Ga2Zn", "atoms_within_4_Å_of_the_defect_or_described_below,_by_their_numbers_in_this_cell,_xyz_in_Å": "the vacant site: 0.00 0.00 0.00; Ga 23: -1.35 0.57 0.92; Zn 37: -0.67 -1.49 -1.00; Zn 41: 0.61 0.80 -2.25; O 115: 2.30 1.30 -0.93; O 130: 1.22 -2.30 -1.13; O 84: -0.67 1.40 2.42; O 122: -2.22 1.88 0.04; O 110: -2.53 -0.76 1.50; O 141: -2.51 -1.04 -1.42; O 79: 2.69 -0.79 1.38; O 123: -0.08 -0.86 -3.02; Ga 2: 2.97 0.89 0.82; O 104: -0.90 -3.05 0.39; O 76: -0.68 2.30 -2.36; Zn 26: -1.66 -2.38 2.11; Zn 59: 0.66 2.80 2.22; O 81: 2.36 2.53 1.37; Ga 4: 0.87 -3.62 0.11; Zn 60: -1.32 3.47 -0.50; Zn 53: 1.85 -1.79 2.84; O 94: 0.34 3.90 0.47; Ga 20: 2.09 3.37 -0.38; Ga 12: -3.12 -0.82 -3.11", "electrons": "one more than O²⁻, OH⁻, H⁻ and H₂ need", "spin's_spread": {"r²SCAN": 0.054, "LAK": 0.054, "HSE06": 0.044}, "atom_with_the_most_spin_in_its_sphere": {"r²SCAN": "Ga 23", "LAK": "Ga 23", "HSE06": "Ga 23"}, "nuclei,_which_are_any_H_and_the_atoms_with_the_most_spin_or_contact_density": [{"nucleus": "⁶⁹Ga of atom 23", "neighbours": "O at 1.80, 1.84 and 1.87 Å; nearest metal Zn at 2.89 Å", "from_the_defect_Å": 1.73, "in_the_perfect_film": "O at 1.79, 1.85, 1.85 and 1.86 Å; nearest metal Zn at 3.07 Å", "moved_from_there_Å": 0.13, "spin_in_s,_p_and_d": {"r²SCAN": "0.071 0.094 0.009", "LAK": "0.074 0.093 0.008", "HSE06": "0.076 0.100 0.011"}, "isotropic_coupling_MHz": {"r²SCAN": 1353, "LAK": 1407, "HSE06": 1414}, "principal_values_MHz": {"r²SCAN": [1289, 1290, 1480], "LAK": [1339, 1339, 1542], "HSE06": [1346, 1347, 1548]}}, {"nucleus": "⁶⁷Zn of atom 37", "neighbours": "O at 1.93, 2.07, 2.10 and 2.20 Å; nearest metal Ga at 2.86 Å", "from_the_defect_Å": 1.91, "in_the_perfect_film": "O at 1.94, 1.99, 2.09, 2.13 and 2.15 Å; nearest metal Zn at 2.83 Å", "moved_from_there_Å": 0.13, "spin_in_s,_p_and_d": {"r²SCAN": "0.021 0.029 0.017", "LAK": "0.020 0.030 0.017", "HSE06": "0.024 0.032 0.015"}, "isotropic_coupling_MHz": {"r²SCAN": 93, "LAK": 83, "HSE06": 101}, "principal_values_MHz": {"r²SCAN": [84, 88, 107], "LAK": [74, 78, 98], "HSE06": [92, 96, 115]}}, {"nucleus": "¹⁷O of atom 122", "neighbours_(and_how_many_O_each_metal_has)": "Ga at 1.80 Å (3 O), Zn at 1.87 Å (4 O), Zn at 1.91 Å (4 O)", "from_the_defect_Å": 2.91, "in_the_perfect_film": "Ga at 1.79 Å (4 O), Zn at 1.87 Å (4 O), Zn at 1.93 Å (4 O)", "moved_from_there_Å": 0.1, "spin_in_s,_p_and_d": {"r²SCAN": "0.004 0.054 0.000", "LAK": "0.005 0.056 0.000", "HSE06": "0.005 0.051 0.000"}, "isotropic_coupling_MHz": {"r²SCAN": -37.6, "LAK": -39.9, "HSE06": -37.2}, "principal_values_MHz": {"r²SCAN": [-26.4, -26.6, -59.8], "LAK": [-28.9, -29.3, -61.4], "HSE06": [-26.3, -26.6, -58.6]}}, {"nucleus": "¹⁷O of atom 110", "neighbours_(and_how_many_O_each_metal_has)": "Ga at 1.87 Å (3 O), Zn at 1.94 Å (4 O), Zn at 1.98 Å (4 O), Zn at 2.21 Å (4 O)", "from_the_defect_Å": 3.04, "in_the_perfect_film": "Ga at 1.86 Å (4 O), Zn at 1.94 Å (4 O), Zn at 1.99 Å (4 O), Zn at 2.21 Å (4 O)", "moved_from_there_Å": 0.08, "spin_in_s,_p_and_d": {"r²SCAN": "0.005 0.050 0.000", "LAK": "0.005 0.052 0.000", "HSE06": "0.005 0.050 0.000"}, "isotropic_coupling_MHz": {"r²SCAN": -41.0, "LAK": -42.8, "HSE06": -41.8}, "principal_values_MHz": {"r²SCAN": [-30.6, -30.8, -61.5], "LAK": [-32.6, -33.1, -62.6], "HSE06": [-31.3, -31.6, -62.5]}}, {"nucleus": "⁶⁷Zn of atom 41", "neighbours": "O at 1.96, 1.98, 2.00 and 2.21 Å; nearest metal Ga at 2.88 Å", "from_the_defect_Å": 2.46, "in_the_perfect_film": "O at 1.92, 1.96, 2.05 and 2.10 Å; nearest metal Zn at 2.89 Å", "moved_from_there_Å": 0.12, "spin_in_s,_p_and_d": {"r²SCAN": "0.002 0.004 0.006", "LAK": "0.002 0.003 0.006", "HSE06": "0.003 0.004 0.004"}, "isotropic_coupling_MHz": {"r²SCAN": 11.3, "LAK": 6.9, "HSE06": 11.6}, "principal_values_MHz": {"r²SCAN": [9.5, 10.0, 14.2], "LAK": [5.1, 5.6, 10.1], "HSE06": [9.9, 10.3, 14.5]}}, {"nucleus": "⁶⁹Ga of atom 12", "neighbours": "O at 1.81, 1.86, 1.88 and 1.91 Å; nearest metal Zn at 2.84 Å", "from_the_defect_Å": 4.48, "in_the_perfect_film": "O at 1.80, 1.85, 1.88 and 1.91 Å; nearest metal Zn at 2.84 Å", "moved_from_there_Å": 0.05, "spin_in_s,_p_and_d": {"r²SCAN": "0.002 0.002 0.001", "LAK": "0.002 0.002 0.001", "HSE06": "0.002 0.002 0.001"}, "isotropic_coupling_MHz": {"r²SCAN": 40.6, "LAK": 36.7, "HSE06": 35.8}, "principal_values_MHz": {"r²SCAN": [38.8, 39.2, 43.8], "LAK": [34.9, 35.3, 40.0], "HSE06": [34.0, 34.4, 38.9]}}], "ESR_pattern's_standard_deviation_mT": {"whole": {"r²SCAN": 54.2, "LAK": 56.3, "HSE06": 56.6}, "without_the_nucleus_that_adds_most": {"r²SCAN": 1.7, "LAK": 1.5, "HSE06": 1.5}}, "run_times": ["r²SCAN single point with spin, and hyperfine couplings, in VASP (155 atoms): 1,216 s on 16 vCPUs (AMD EPYC).", "LAK single point with spin, and hyperfine couplings, in VASP (155 atoms): 1,166 s on 16 vCPUs (Intel Xeon).", "HSE06 single point with spin, and hyperfine couplings, in VASP (155 atoms): 4,606 s on 32 vCPUs (AMD EPYC)."]}